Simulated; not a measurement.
{"formula": "C8H9NO2", "space_group": "P2_1/c", "property": "refractive index and optical absorption", "method": {"name": "r²SCAN+rVV10 by independent particles, moved to HSE06's gap, without excitons, local fields, phonons or spin–orbit coupling", "program": "dft", "known_error": "In our tests on three crystals of molecules or rare-gas atoms the refractive index was 6 to 9% too high, partly because their relaxed cells are denser than the measured ones."}, "notes": ["Local fields, which are strong in a molecule or a molecular ion, would lower the index most along its bonds, and can halve the birefringence, though they hardly changed a carbonate's.", "The onsets rest on HSE06's gap, which is too narrow in such crystals, and leave out excitons, which lower a real edge and so take back much of that error, or reverse it. In our two tests, that gap lay 0.3 and 0.4 eV above the measured edge of absorption.", "Coordinates of k are in the reciprocal axes of the conventional cell.", "The remaining notes are on the crystal's structure and ground state.", "In a crystal of molecules, the gap in r²SCAN+rVV10 was typically 35 to 45% narrower than by G₀W₀ in our tests."], "values": {"refractive_index_at_long_wavelengths": 1.83, "electronic_permittivity": 3.35, "refractive_index_at_589_nm": 1.9, "refractive_index_at_589_nm_by_polarisation": {"along b": 1.65, "at 17° from c": 1.85, "at 15° from a": 2.16}, "birefringence_at_long_wavelengths": 0.442, "birefringence_at_589_nm": 0.515, "abbe_number": 15, "onset_of_direct_absorption_at_1_per_μm_eV": 3.89, "onset_above_band_gap_eV": 0.06, "onset_of_direct_absorption_at_10_per_μm_eV": 3.97, "direct_absorption_at_589_nm_per_μm": 0, "efficiency_of_an_ideal_solar_cell_0.5_μm_thick_by_direct_absorption_percent": 0.1}, "structure": {"cell": {"a": 13.095, "b": 3.741, "c": 13.995, "beta": 92.03}, "sites": [["C", "4e", 0.0936, 0.1756, 0.3287], ["C", "4e", 0.1955, 0.1832, 0.8455], ["C", "4e", 0.226, 0.024, 0.9331], ["C", "4e", 0.2663, 0.2063, 0.7731], ["C", "4e", 0.3254, 0.6038, 0.4493], ["C", "4e", 0.3546, 0.734, 0.0441], ["C", "4e", 0.3647, 0.0787, 0.7879], ["C", "4e", 0.3934, 0.5733, 0.3757], ["H", "4e", 0.0759, 0.0374, 0.2617], ["H", "4e", 0.0929, 0.0981, 0.9815], ["H", "4e", 0.1132, 0.6601, 0.0869], ["H", "4e", 0.2418, 0.1711, 0.2058], ["H", "4e", 0.301, 0.5247, 0.0635], ["H", "4e", 0.3539, 0.568, 0.6016], ["H", "4e", 0.4196, 0.0958, 0.7319], ["H", "4e", 0.4311, 0.6191, 0.0431], ["H", "4e", 0.4704, 0.6747, 0.3875], ["O", "4e", 0.0678, 0.5666, 0.135], ["O", "4e", 0.16, 0.5035, 0.5053], ["N", "4e", 0.0256, 0.2158, 0.3918]], "relaxed_in": "r²SCAN+rVV10", "starting_structure": "a measured one from the Crystallography Open Database"}, "ground_state": {"method": "r²SCAN+rVV10", "program": "dft", "energy_above_hull_meV_per_atom": 250, "magnetic_order": "none"}, "notes_on_the_results": {"notes": ["Every transition is moved up by 0.81 eV, which makes the least direct gap 3.89 eV, as in HSE06. The band gap in HSE06 is 3.83 eV, and without phonons nothing is absorbed between the two.", "The transition across r²SCAN+rVV10's least direct gap, at a point near k = (0.33, 0, −0.17), is weak: its Kane energy 2|p|²/m is 0.03 eV, as a mean over polarisations. The first transition at that point whose mean Kane energy is 1 eV or more lies 0.10 eV higher. But absorption is strong just above that gap, so the transition across the least direct gap doesn't describe the edge.", "Some polarisation reaches 1 per μm at 3.89 eV, and at 4.38 eV all of them do, a spread of 0.49 eV. The first polarisation lies along b and the last at 16° from c, 90° apart.", "Up to 11 eV, the mean ε₂, smoothed by 0.1 eV, has 5 peaks, of which the lowest in energy and the most prominent are 7.4 at 4.7 eV, 4.0 at 5.9 eV, 1.5 at 6.9 eV and 1.6 at 7.4 eV.", "The remaining notes are on the crystal's structure and ground state.", "Its volume ends 9% smaller than in the measured structure from which it began. The calculation leaves out thermal and zero-point expansion.", "Another structure of this formula, one from the Materials Project in space group P2_1/c too, made of separate C₈H₉O₂N molecules whose atoms are bonded differently, lies 101 meV per atom below the crystal."]}, "run_times": {"this_property": ["HSE06 single point with band energies (80 atoms, 10 k-points, bands at 7 k-points): 36 s on 32 vCPUs (Intel Xeon).", "r²SCAN+rVV10 single point with independent-particle optics (80 atoms, 28 k-points, 14-point k-mesh for the optics, 293 bands, k·p interpolation between the k-points): 65 s on 16 vCPUs (Intel Xeon).", "r²SCAN+rVV10 single point with independent-particle optics (80 atoms, 28 k-points, 1 k-point for the optics, 108 empty bands): 57 s on 16 vCPUs (Intel Xeon).", "Together these used 52 vCPU-minutes."]}}